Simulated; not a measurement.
{"formula": "BaZn2SnGe", "space_group": "I4mm", "property": "relaxed structure and formation energy", "method": {"name": "r²SCAN", "program": "dft", "known_error": "On alloys and other crystals with few anions or none in our tests, it missed measured formation enthalpies by 0.05 eV per atom and volumes by 1.5% on average. Its competing phases and elements may have used any of our builds. Put on one zero, their energies agreed within 0.13 meV per atom in nine of ten, but about one magnetic run in fifty ended in another state."}, "notes": ["A learned potential took the relaxation's first steps, and DFT finished it. No distortion of lower symmetry was looked for, except any that an order of spins or orbitals brings, so the crystal may be unstable against one.", "The values with spin–orbit coupling rest on a further run, with no atom moved. All the others leave it out.", "The hull is built from a list of measured and predicted phases of these elements, in the same method. Most of those were relaxed by a learned potential and then loosely by DFT, which in a few left the potential's cell as it was.", "The states at the Fermi level are averaged over about 0.1 eV.", "The formation energy is relative to bcc Ba, hcp Zn, grey Sn and diamond Ge.", "Our list of phases has no other structure of this formula, so none was compared.", "r²SCAN puts grey tin, the reference for Sn, about 0.1 eV per atom too far below white tin, the metal (against the real difference in Mehl et al., arXiv:2010.07168). So a metal's formation energy can be about 0.1 eV too high for each Sn atom, as our fit to measured intermetallics also finds, with a wide scatter. That changes its energy above the hull only where elemental Sn is a competing phase."], "structure": {"cell": {"a": 4.681, "c": 10.848}, "sites": [["Ba", "2a", 0, 0, 0], ["Zn", "4b", 0, 0.5, 0.2396], ["Sn", "2a", 0, 0, 0.3716], ["Ge", "2a", 0, 0, 0.6244]], "relaxed_in": "r²SCAN", "before_relaxation": {"source": "a calculated one from the Open Quantum Materials Database", "space_group": "I4mm", "cell": {"a": 4.682, "c": 11.07}, "sites": [["Ba", "2a", 0, 0, 0], ["Zn", "4b", 0, 0.5, 0.2392], ["Sn", "2a", 0, 0, 0.3729], ["Ge", "2a", 0, 0, 0.6243]]}}, "values": {"formation_energy_eV_per_atom": -0.433, "energy_above_hull_meV_per_atom": 23, "cohesive_energy_eV_per_atom": 2.86, "band_gap_eV": 0.0, "states_at_fermi_level_per_eV_per_atom": 0.18, "unenhanced_sommerfeld_coefficient_mJ_per_K2_per_mol_of_atoms": 0.42, "density_g_per_cm3": 6.42, "volume_Å3_per_atom": 23.77, "magnetic_order": "none", "formation_energy_with_spin_orbit_eV_per_atom": -0.434, "band_gap_with_spin_orbit_eV": 0.0, "states_at_fermi_level_with_spin_orbit_per_eV_per_atom": 0.18, "dimensions_of_bonding": 3, "is_polar": true, "nearest_neighbours_Å": {"Zn–Ge": 2.65, "Sn–Ge": 2.74, "Ba–Zn": 3.5}, "neighbours": {"Ba": "8 Zn (4 at 3.50 and 4 at 3.67 Å), 4 Ge at 3.57 Å and 4 Sn at 3.59 Å [1 more Sn at 4.03 Å]", "Zn": "2 Ge at 2.65 Å, 2 Sn at 2.74 Å, 4 Zn at 3.31 Å and 4 Ba (2 at 3.50 and 2 at 3.67 Å)", "Sn": "1 Ge at 2.74 Å, 4 Zn at 2.74 Å and 4 Ba at 3.59 Å [1 more Ba at 4.03 Å]", "Ge": "4 Zn at 2.65 Å, 1 Sn at 2.74 Å and 4 Ba at 3.57 Å [1 more Ba at 4.07 Å]"}, "lowest_mixture_of_other_formulas": [{"formula": "BaZn2Ge2", "space_group": "I4/mmm", "share_of_atoms": 0.5, "formation_energy_eV_per_atom": -0.446, "structure_is_from": "the Materials Project"}, {"formula": "BaZn2Sn2", "space_group": "P4/nmm", "share_of_atoms": 0.5, "formation_energy_eV_per_atom": -0.467, "structure_is_from": "the Materials Project"}], "energy_above_that_mixture_meV_per_atom": 23}, "notes_on_the_results": {"notes": ["No lower state came from starting with parallel spins.", "Its electrons could fill whole bands, but these overlap the next by at least 0.86 eV."]}, "run_times": {"relaxation_and_ground_state": ["The learned potential PET-MAD, first guess at the structure, which DFT may not use (5 atoms): 13 s on 4 vCPUs (AMD EPYC).", "r²SCAN single point, 5 runs (5 atoms): from 8 s (75 k-points, spin-polarised) to 16 s (864 k-points) on 4 vCPUs (AMD EPYC), summing to 53 s.", "r²SCAN relaxation (5 atoms, 400 k-points, 5 steps): 17 s on 4 vCPUs (AMD EPYC).", "r²SCAN single point with band energies (5 atoms, 400 k-points, bands at 172 k-points): 23 s on 4 vCPUs (AMD EPYC).", "r²SCAN single point with density of states (5 atoms, 147 k-points, 1,176-point k-mesh for the density of states): 15 s on 4 vCPUs (AMD EPYC).", "r²SCAN+SOC single point with density of states (5 atoms, 147 k-points, 1,176-point k-mesh for the density of states): 17 s on 16 vCPUs (AMD EPYC).", "Together these used 13 vCPU-minutes."]}}